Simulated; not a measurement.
{"formula": "Ba4FeTaO8", "space_group": "Cmmm", "property": "phonon spectrum", "method": {"name": "harmonic phonons by finite displacements in r²SCAN+U", "program": "The DFT code for the forces and phonopy 4.13 for the interpolation, with our own scripts for the force constants and sums", "known_error": "In our tests of r²SCAN on magnetic insulators, mostly with a U, the highest optical frequency at Γ, without any longitudinal shift, was typically 1% from the measured one and at worst 35% (17 crystals), and the entropy, which lacks the spins' part, up to 22% too low (4)."}, "notes": ["The force constants are from frozen waves at 8 distinct wavevectors, on a superlattice that is at least 11 Å across.", "Its magnetic state has less symmetry than its space group, as has any distortion that comes with it, which can split modes, and where it makes two kinds of one named point, the softer is listed.", "The LO–TO splitting is from Born charges and ε∞ found by perturbation theory with PBEsol+U, on the crystal as relaxed in PBEsol+U, with a U of 3.5 eV on Fe, so the longitudinal modes and the highest frequency are less sure than the rest.", "The sums over the modes are given whether or not the crystal survives to each temperature, and leave out anharmonicity, thermal expansion and the spins' part.", "An instability between the calculated wavevectors could be missed, as could a weak one to a uniform strain.", "The Debye temperature is that of a Debye spectrum with the same mean frequency, and can lie far from the usual one, which rests on the sound waves.", "The dispersion's lines are in the reciprocal axes of the conventional cell, and run from Γ up to the wave that doubles the primitive cell. A point with * is interpolated, which is least sure for the lowest branches, and can make a real mode imaginary. At ζ = 0 the longitudinal modes have their shift for that direction. The moments make some equivalent directions unlike. Each line is only one of those, and its indices don't say which.", "Wavevectors q are in the reciprocal axes of the conventional cell. After ≡ comes the shortest equivalent one.", "The values leave out spin–orbit coupling.", "The remaining notes are on the crystal's structure and ground state.", "In our tests on oxides, the gap in r²SCAN with a U missed measured ones by 0.5 eV on average, and was about as often too wide as too narrow.", "r²SCAN+U can choose the wrong magnetic order, or give one to a crystal that really has none."], "values": {"has_imaginary_modes": false, "highest_frequency_cm-1": 771, "optical_frequencies_at_gamma_cm-1": [86, 86, 91, 102, 106, 110, 116, 126, 136, 139, 145, 152, 153, 173, 184, 190, 190, 194, 206, 215, 248, 249, 255, 257, 302, 315, 317, 323, 378, 390, 391, 398, 445, 465, 527, 528, 538, 553, 770], "frequencies_at_zone_boundary_cm-1": {"q = (1, 0, 0) ≡ (0, 1, 0)": [47, 47, 76, 76, 86, 100, 103, 106, 107, 114, 124, 134, 135, 138, 145, 153, 173, 184, 193, 194, 196, 209, 219, 242, 242, 259, 262, 301, 317, 320, 374, 390, 391, 391, 437, 448, 527, 528, 538, 544, 591, 771], "q = (0, 0, 1/2)": [65, 66, 67, 75, 85, 87, 96, 99, 111, 117, 117, 135, 154, 154, 170, 176, 181, 196, 199, 215, 216, 232, 237, 260, 265, 278, 289, 320, 327, 339, 354, 364, 381, 435, 436, 442, 465, 488, 529, 571, 675, 754], "q = (1/2, 1/2, 0)": [67, 72, 75, 75, 90, 94, 94, 100, 113, 115, 122, 132, 152, 152, 168, 176, 177, 184, 191, 209, 225, 233, 243, 257, 266, 281, 285, 298, 327, 337, 361, 381, 396, 420, 426, 453, 484, 485, 523, 572, 675, 754], "q = (1, 0, 1/2) ≡ (0, 1, 1/2)": [70, 75, 83, 85, 86, 89, 104, 105, 107, 123, 123, 125, 150, 153, 167, 170, 177, 180, 180, 208, 227, 228, 250, 257, 268, 278, 278, 300, 317, 337, 380, 392, 409, 413, 420, 443, 488, 491, 526, 571, 670, 755], "q = (1/2, 1/2, 1/2)": [72, 73, 79, 82, 96, 96, 97, 103, 104, 104, 133, 136, 141, 152, 170, 179, 182, 200, 205, 206, 227, 228, 271, 273, 277, 278, 286, 316, 323, 361, 362, 370, 404, 427, 437, 440, 477, 516, 518, 524, 683, 744]}, "dispersion_cm-1": {"(ζ, 0, 0)": {"ζ = 0": [0, 0, 0, 86, 87, 91, 102, 105, 110, 116, 126, 139, 145, 145, 152, 153, 173, 184, 190, 194, 206, 215, 241, 248, 249, 257, 302, 312, 317, 323, 378, 390, 391, 398, 419, 445, 465, 527, 538, 553, 615, 770], "ζ = 1/2*": [66, 67, 76, 86, 88, 90, 91, 100, 113, 118, 124, 126, 152, 154, 169, 177, 178, 178, 198, 211, 222, 230, 243, 257, 266, 281, 284, 302, 337, 339, 347, 381, 403, 419, 426, 449, 479, 484, 526, 572, 675, 754], "ζ = 1": [47, 47, 76, 76, 86, 100, 103, 106, 107, 114, 124, 134, 135, 138, 145, 153, 173, 184, 193, 194, 196, 209, 219, 242, 242, 259, 262, 301, 317, 320, 374, 390, 391, 391, 437, 448, 527, 528, 538, 544, 591, 771]}, "(0, ζ, 0)": {"ζ = 0": [0, 0, 0, 86, 86, 91, 102, 106, 110, 116, 126, 136, 139, 145, 152, 170, 173, 184, 190, 190, 194, 206, 222, 248, 249, 255, 257, 302, 315, 323, 378, 388, 390, 391, 442, 445, 527, 528, 538, 553, 579, 770], "ζ = 1/2*": [30, 30, 62, 83, 83, 92, 95, 109, 112, 113, 122, 135, 136, 146, 162, 162, 164, 173, 192, 193, 203, 204, 221, 243, 244, 259, 260, 301, 318, 320, 372, 390, 391, 394, 436, 450, 527, 528, 538, 547, 586, 771], "ζ = 1": [47, 47, 76, 76, 86, 100, 103, 106, 107, 114, 124, 134, 135, 138, 145, 153, 173, 184, 193, 194, 196, 209, 219, 242, 242, 259, 262, 301, 317, 320, 374, 390, 391, 391, 437, 448, 527, 528, 538, 544, 591, 771]}, "(0, 0, ζ)": {"ζ = 0": [0, 0, 0, 86, 86, 91, 105, 105, 110, 116, 126, 136, 145, 145, 152, 153, 173, 184, 190, 194, 205, 215, 243, 248, 249, 255, 302, 315, 317, 320, 378, 390, 391, 398, 418, 445, 465, 528, 538, 553, 614, 770], "ζ = 1/4*": [38, 38, 73, 81, 82, 95, 96, 99, 102, 116, 126, 134, 143, 152, 165, 170, 184, 186, 196, 213, 214, 217, 226, 255, 260, 265, 303, 320, 320, 322, 366, 371, 387, 423, 427, 444, 465, 502, 538, 560, 647, 764], "ζ = 1/2": [65, 66, 67, 75, 85, 87, 96, 99, 111, 117, 117, 135, 154, 154, 170, 176, 181, 196, 199, 215, 216, 232, 237, 260, 265, 278, 289, 320, 327, 339, 354, 364, 381, 435, 436, 442, 465, 488, 529, 571, 675, 754]}}, "density_of_states": {"bin_width_cm-1": 40, "percent_of_modes": [0, 7, 16, 11, 9, 10, 8, 5, 5, 5, 6, 3, 4, 4, 1, 0, 2, 0, 2, 1]}, "mean_frequency_cm-1": 267, "mean_frequency_by_element_cm-1": {"Ba": 109, "Fe": 229, "Ta": 181, "O": 361}, "debye_temperature_of_the_mean_frequency_K": 511, "widest_gap_cm-1": 61, "branch_groups": [{"branches": 36, "range_cm-1": [0, 453], "kinetic_energy_percent": {"O": 50, "Ba": 33}}, {"branches": 4, "range_cm-1": [465, 572], "kinetic_energy_percent": {"O": 97}}, {"branches": 1, "range_cm-1": [579, 683], "kinetic_energy_percent": {"O": 97}}, {"branches": 1, "range_cm-1": [744, 771], "kinetic_energy_percent": {"O": 99}}], "zero_point_energy_meV_per_atom": 49.6, "vibrational_free_energy_meV_per_atom": {"50 K": 49, "100 K": 47, "200 K": 33, "298 K": 10, "600 K": -99, "1000 K": -301}, "vibrational_entropy_J_per_K_mol_atoms": {"50 K": 2.4, "100 K": 7.9, "200 K": 18.2, "298 K": 26.1, "600 K": 42.0, "1000 K": 54.4}, "isochoric_heat_capacity_J_per_K_mol_atoms": {"50 K": 5.0, "100 K": 11.3, "200 K": 18.2, "298 K": 21.2, "600 K": 23.8, "1000 K": 24.5}, "isochoric_specific_heat_at_298_K_J_per_g_K": 0.324, "mean_on_site_force_constant_N_per_m": {"Ba": 112, "Fe": 197, "Ta": 475, "O": 146}, "rms_displacement_along_one_axis_at_298_K_Å": {"Ba": 0.081, "Fe": 0.071, "Ta": 0.059, "O": 0.09}, "rms_displacement_along_one_axis_at_0_K_Å": {"Ba": 0.036, "Fe": 0.04, "Ta": 0.027, "O": 0.06}, "rms_displacement_by_axis_at_298_K_Å": {"Ba": {"a": 0.084, "b": 0.074, "c": 0.084}, "Fe": {"a": 0.07, "b": 0.073, "c": 0.069}, "Ta": {"a": 0.057, "b": 0.063, "c": 0.057}, "O": {"a": 0.092, "b": 0.086, "c": 0.092}}}, "structure": {"cell": {"a": 5.761, "b": 13.352, "c": 5.758}, "sites": [["Ba", "4i", 0, 0.3531, 0], ["Ba", "4j", 0, 0.1445, 0.5], ["Fe", "2a", 0, 0, 0], ["Ta", "2c", 0.5, 0, 0.5], ["O", "4i", 0, 0.1522, 0], ["O", "4j", 0, 0.3489, 0.5], ["O", "8o", 0.2556, 0, 0.2566]], "relaxed_in": "r²SCAN+U (U = 2.5 eV on Fe)", "starting_structure": "a calculated one, made by putting other elements into a structure from the Materials Project or the Crystallography Open Database and relaxing it with the learned potential PET-OMat"}, "ground_state": {"method": "r²SCAN+U", "program": "dft", "energy_above_hull_meV_per_atom": 0, "magnetic_order": "antiferromagnetic"}, "notes_on_the_results": {"notes": ["The optical frequencies at Γ are without the shift of the longitudinal modes, which takes none above the highest.", "The zone's boundary is listed only where a wave doubles the cell. The softest mode there has 53% of its kinetic energy on Ba, 26% on Ta and 14% on O, and moves the atoms mostly along a.", "The forces are those of its calculated antiferromagnetic order at 0 K."]}, "run_times": {"this_property": ["r²SCAN+U single point, 119 runs (spin-polarised): from 26 s (28 atoms, 64 k-points) to 2.6 min (56 atoms, 32 k-points) on 16 vCPUs, summing to 2.7 h.", "PBEsol+U single point (28 atoms, 24 k-points, spin-polarised): 25 s on 4 vCPUs (AMD EPYC 9R45).", "PBEsol+U single point (28 atoms, 96 k-points, spin-polarised): 15 s on 16 vCPUs (AMD EPYC).", "PBEsol+U relaxation (28 atoms, 24 k-points, spin-polarised, 5 steps): 42 s on 4 vCPUs (AMD EPYC 9R45).", "PBEsol+U single point with band energies, 2 runs (28 atoms, 96 k-points, spin-polarised): 77 s (bands at 63 k-points) and 86 s (bands at 57 k-points) on 4 vCPUs (AMD EPYC 9R45).", "PBEsol+U DFPT permittivity and Born charges with their ground state (28 atoms, 36 k-points, 144-point k-mesh for the field's response in a reduced basis, spin-polarised): 3.1 min on one H100 GPU.", "phonopy, phonon spectrum and thermal properties from given force constants (14 atoms): 4 s on 4 vCPUs (AMD EPYC).", "phonopy, phonon density of states from given force constants (14 atoms): 3 s on 4 vCPUs (AMD EPYC).", "phonopy, phonon dispersion from given force constants (14 atoms): 2 s on 4 vCPUs (AMD EPYC).", "Together these used 44 vCPU-hours and 3.1 min of an H100."]}}